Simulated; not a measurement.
{"formula": "Ca3RuN3", "space_group": "P6_3/m", "property": "relaxed structure and formation energy", "method": {"name": "r²SCAN", "program": "dft", "known_error": "On compounds other than oxides and halides in our tests, it missed measured formation enthalpies by 0.06 eV per atom and volumes by 1.6% on average. Its competing phases and elements may have used one too. Put on one zero, their energies agreed within 0.13 meV per atom in nine of ten, but about one magnetic run in fifty ended in another state."}, "notes": ["A learned potential took the relaxation's first steps, and DFT finished it. No distortion of lower symmetry was looked for, except any that an order of spins or orbitals brings, so the crystal may be unstable against one.", "The hull is built from a list of measured and predicted phases of these elements, in the same method. Most of those were relaxed by a learned potential and then loosely by DFT, which in a few left the potential's cell as it was.", "In our tests the cohesive energies of 22 transition metals missed by 0.4 eV per atom on average, and a compound carries its elements' errors in proportion.", "The formation energy is relative to fcc Ca, hcp Ru and N₂ molecules.", "The calculation leaves out spin–orbit coupling, which is strong on Ru, and can change or remove the moments, and with them the order and any gap.", "r²SCAN can give a metal moments that are too large, or that the real one lacks, and can choose the wrong order."], "caution": "Some of these results are doubtful; see the notes after them.", "structure": {"cell": {"a": 7.323, "c": 4.96}, "sites": [["Ca", "6h", 0.36, 0.097, 0.25], ["Ru", "2c", "1/3", "2/3", 0.25], ["N", "6h", 0.104, 0.7126, 0.25]], "relaxed_in": "r²SCAN", "before_relaxation": {"source": "a calculated one, made by putting other elements into a structure from the Materials Project or the Crystallography Open Database and relaxing it with the learned potential PET-OMat", "space_group": "P6_3/m", "cell": {"a": 7.357, "c": 5}, "sites": [["Ca", "6h", 0.3602, 0.0964, 0.25], ["Ru", "2c", "1/3", "2/3", 0.25], ["N", "6h", 0.1041, 0.7118, 0.25]]}}, "values": {"formation_energy_eV_per_atom": -0.811, "energy_above_hull_meV_per_atom": 63, "cohesive_energy_eV_per_atom": 4.66, "band_gap_eV": 0.0, "states_at_fermi_level_per_eV_per_atom": 0.2, "unenhanced_sommerfeld_coefficient_mJ_per_K2_per_mol_of_atoms": 0.47, "density_g_per_cm3": 3.8, "volume_Å3_per_atom": 16.45, "magnetic_order": "antiferromagnetic", "kind_of_order_is_decided_in_this_method": true, "net_moment_μB_per_formula_unit": 0.0, "dimensions_of_bonding": 3, "is_polar": false, "nearest_neighbours_Å": {"Ru–N": 1.87, "Ca–N": 2.46}, "neighbours": {"Ca": "5 N (4 at 2.46 to 2.49 and 1 at 2.86 Å) [distorted CaN₅ square pyramid]", "Ru": "3 N at 1.87 Å [RuN₃ trigonal plane]", "N": "1 Ru at 1.87 Å and 5 Ca (4 at 2.46 to 2.49 and 1 at 2.86 Å)"}, "shortest_distances_of_other_pairs_Å": {"Ca–Ru": 3.06, "Ca–Ca": 3.43}, "lowest_mixture_of_other_formulas": [{"formula": "Ca2RuN2", "space_group": "C2/m", "share_of_atoms": 0.571, "formation_energy_eV_per_atom": -0.728, "structure_is_by_analogy": true}, {"formula": "Ca6RuN5", "space_group": "Cmcm", "share_of_atoms": 0.343, "formation_energy_eV_per_atom": -0.864, "structure_is_by_analogy": true}, {"formula": "CaN2", "space_group": "I4/mmm", "share_of_atoms": 0.086, "formation_energy_eV_per_atom": -0.648, "structure_is_from": "the Materials Project"}], "energy_above_that_mixture_meV_per_atom": -43}, "notes_on_the_results": {"notes": ["The states at the Fermi level are averaged over about 0.1 eV. Its bands overlap so little that this average may be what gives it most of them, so they and the Sommerfeld coefficient are only rough.", "Through its 5 N, Ca shares edges with 6 Ca and 1 Ru, and corners with 8 Ca (Ca–N–Ca 83 to 170°) and 3 Ru. Through its 3 N, Ru shares edges with 3 Ca, and corners with 9 Ca.", "The crystal lies 63 meV per atom above another structure of this formula, one from Alexandria in space group Cmcm. That structure has a formation energy of −0.874 eV per atom and 15.6 Å³ per atom, and is listed with 14 atoms in its primitive cell. On its own mesh of k-points, that structure's gap is 0.1 eV in r²SCAN (a full calculation may find another magnetic order, and a gap that differs by about 1 eV).", "The relaxed crystal is itself among the listed phases, one built by analogy with a form of Ca₃FeN₃.", "In its magnetic order, a distortion strains the crystal by up to 0.4% and shifts atoms by up to 0.07 Å, which is averaged out in the structure that is given. Before that averaging, Ru has 3 N (2 at 1.85 and 1 at 1.91 Å).", "It has no gap, as the valence and conduction bands overlap, by at least 0.06 eV."]}, "run_times": {"relaxation_and_ground_state": ["r²SCAN single point, 3 runs (14 atoms): from 11 s (216 k-points, light settings) to 22 s (96 k-points, spin-polarised, light settings) on 4 vCPUs (AMD EPYC), summing to 50 s.", "r²SCAN single point, 17 runs (spin-polarised): from 11 s (14 atoms, 216 k-points, light settings) to 57 s (28 atoms, 192 k-points) on 16 vCPUs, summing to 9.1 min.", "r²SCAN relaxation, 7 runs (spin-polarised): from 24 s (28 atoms, 100 k-points, 5 steps) to 2.4 min (28 atoms, 100 k-points, 7 steps) on 16 vCPUs, summing to 6.8 min.", "r²SCAN single point with band energies, 3 runs (28 atoms, 192 k-points, spin-polarised): from 85 s (bands at 30 k-points) to 2.3 min (bands at 153 k-points) on 16 vCPUs (AMD EPYC), summing to 5.1 min.", "Together these used 5.7 vCPU-hours."]}}